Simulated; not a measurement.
{"formula": "WSe2", "space_group": "P6_3/mmc", "property": "quasiparticle band gap", "method": {"name": "G₀W₀ from r²SCAN, without phonons or spin–orbit coupling, but for the values that name the coupling", "program": "dft", "known_error": "In our tests on nine chalcogenides, nitrides and silicides of early transition metals, G₀W₀ from r²SCAN missed the measured gap by 0.15 eV on average, and was usually too wide."}, "notes": ["For the gap with spin–orbit coupling, each band edge is moved as the coupling moves it in r²SCAN.", "The DFT code gives the quasiparticle levels, and our own scripts extrapolate them in plane waves and k-points and interpolate them onto a denser mesh of k-points.", "Coordinates of k are in the reciprocal axes of the conventional cell."], "values": {"band_gap_eV": 1.47, "gap_type": "indirect", "valence_top_at": "Γ", "conduction_bottom_at": "near k = (0.18, 0.18, 0)", "least_direct_gap_eV": 1.93, "least_direct_gap_at": "K", "numerical_error_eV": 0.07, "quasiparticle_weight_at_valence_top": 0.76, "quasiparticle_weight_at_conduction_bottom": 0.77, "gap_between_the_same_states_in_r²SCAN_eV": 1.14, "gap_between_the_same_states_with_bare_exchange_eV": 5.4, "band_gap_with_spin_orbit_eV": 1.39, "least_direct_gap_with_spin_orbit_eV": 1.71}, "measured": ["The measured band gap is 1.25 eV, an indirect gap, at an unstated temperature, taken here to be of the form with space group P6_3/mmc (quoted by Guo et al., Structural Dynamics, 2022).", "The measured least direct gap is 1.69 eV, as the energy of the A exciton, extrapolated to 0 K, by reflectance contrast spectroscopy, on a flake 20 nm thick (Arora et al., arXiv:1503.01682, 2015).", "A measured gap includes the effects of vibrations and of spin–orbit coupling, which usually narrow it, and an optical one is lower again by the exciton's binding. Where the gap is indirect, a value that isn't said to be direct or indirect may be the lowest direct gap.", "Measured: band gap 1.3 eV (2H, time-resolved ARPES).", "Measured: band gap 1.2 eV (n-type).", "Measured: smallest direct gap 1.71 eV (2H, 77 K, A exciton transition energy, exciton binding not added).", "Measured: smallest direct gap 1.78 eV (2H, single crystal, 117 K, A exciton series limit, n = 2 to 5, thickness above 200 nm, exciton absorption series).", "Measured: smallest direct gap 1.69 eV (0 K, reflectance of the A exciton)."], "structure": {"cell": {"a": 3.3, "c": 13.15}, "sites": [["W", "2c", "1/3", "2/3", 0.25], ["Se", "4f", "1/3", "2/3", 0.6233]], "relaxed_in": "r²SCAN+rVV10", "starting_structure": "a measured one from the Crystallography Open Database"}, "ground_state": {"method": "r²SCAN+rVV10", "program": "dft", "energy_above_hull_meV_per_atom": 0, "band_gap_eV": 1.12, "band_gap_with_spin_orbit_eV": 1.05, "magnetic_order": "none"}, "notes_on_the_results": {"notes": ["G₀W₀ starts from r²SCAN without rVV10, whose gap on this structure is 1.14 eV.", "On 243 k-points, with the screening and the empty bands cut off at 100 eV, G₀W₀'s gap is an unconverged 1.38 eV. Extrapolating the mesh, from 98 and 243 points, changes that by 0.00 eV. Extrapolating the basis, by runs with harder PAW files and cutoffs of up to 260 eV on a coarser mesh, and by a remainder that is fitted to higher cutoffs in small cells, changes it by +0.09 eV. An edge lies between the mesh's points, where the correction is interpolated. The numerical error is about ±0.07 eV, mostly from the basis."]}, "run_times": {"this_property": ["G₀W₀@r²SCAN quasiparticle energies with their ground state, 5 runs (6 atoms): from 10 s (9 k-points, 328 bands, 100 eV screening cutoff) to 4.8 min (98 k-points, 328 bands, 100 eV screening cutoff) on 4 vCPUs (AMD EPYC), summing to 8.8 min.", "G₀W₀@r²SCAN quasiparticle energies with their ground state (6 atoms, 243 k-points, 328 bands, 100 eV screening cutoff): 5.3 min on 16 vCPUs (AMD EPYC).", "r²SCAN+rVV10 single point with band energies, 2 runs (6 atoms, 98 k-points): 4 s (bands at 3 k-points) and 14 s (bands at 37 k-points) on 4 vCPUs.", "r²SCAN single point, 2 runs (6 atoms): 3 s (98 k-points) and 3 s (363 k-points) on 4 vCPUs (AMD EPYC).", "r²SCAN single point with band energies, 3 runs (6 atoms, 98 k-points): from 3 s (bands at 4 k-points) to 5 s (bands at 70 k-points) on 4 vCPUs (AMD EPYC), summing to 12 s.", "r²SCAN+SOC single point with band energies (6 atoms, 98 k-points, with a search for the band edges): 45 s on 16 vCPUs (AMD EPYC).", "Together these used 2.2 vCPU-hours."]}}